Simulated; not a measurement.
{"formula": "C10H8N2O2S", "space_group": "P-1", "property": "effective masses", "method": {"name": "r²SCAN+rVV10 without spin–orbit coupling or phonons, as the bare bands' conductivity masses, averaged over each edge's carriers at 300 K", "program": "The DFT code and BoltzTraP2 26.3.1"}, "notes": ["A carrier's mass is the harmonic mean over directions.", "The distance to the next band is the least at one k-point, among the states within 0.1 eV of the edge.", "A density-of-states mass gives the effective density of states at 300 K, and can lie under the conductivity mass where a band isn't parabolic.", "Coordinates of k are in the reciprocal axes of the conventional cell.", "The remaining notes are on the crystal's structure and ground state.", "In a crystal of molecules, the gap in r²SCAN+rVV10 was typically 35 to 45% narrower than by G₀W₀ in our tests."], "caution": "Some of these results are doubtful; see the notes after them.", "structure": {"cell": {"a": 4.902, "b": 6.329, "c": 15.121, "alpha": 97.62, "beta": 97.04, "gamma": 90.81}, "sites": [["C", "2i", 0.1012, 0.4787, 0.359], ["C", "2i", 0.0875, 0.2842, 0.3929], ["C", "2i", 0.1214, 0.8615, 0.6464], ["C", "2i", 0.0889, 0.4746, 0.7112], ["C", "2i", 0.2911, 0.2332, 0.4687], ["C", "2i", 0.3391, 1.0347, 0.1545], ["C", "2i", 0.3118, 0.8169, 0.7175], ["C", "2i", 0.297, 0.6212, 0.7509], ["C", "2i", 0.4994, 0.4325, 0.1742], ["C", "2i", 0.4734, 1.0185, 0.245], ["H", "2i", 0.1389, 0.015, 0.6228], ["H", "2i", 0.2646, 0.5952, 0.3864], ["H", "2i", 0.073, 0.3218, 0.7352], ["H", "2i", 0.2985, 0.4687, 0.1959], ["H", "2i", 0.2457, 0.3161, 0.5333], ["H", "2i", 0.2885, 0.0624, 0.4725], ["H", "2i", 0.5725, 0.5671, 0.1445], ["H", "2i", 0.4993, 0.2825, 0.4599], ["O", "2i", 0.2938, 0.8377, 0.9471], ["O", "2i", 0.4127, 0.8735, 0.2865], ["N", "2i", 0.0147, 0.2407, 0.8986], ["N", "2i", 0.1482, 0.8885, 0.1224], ["S", "2i", 0.4321, 0.2173, 0.0815]], "relaxed_in": "r²SCAN+rVV10", "starting_structure": "a measured one from the Crystallography Open Database"}, "values": {"electron_mass_mₑ": 8.0, "electron_masses_by_direction_mₑ": {"at 5° from [110]": 3.6, "at 10° from [1−10]": 13, "at 2° from the normal to the ab plane": 48}, "electron_density_of_states_mass_mₑ": 8.2, "effective_density_of_conduction_states_at_300_K_per_cm3": 5.9e+20, "conduction_bottom_at": "zone-boundary point k = (0.5, 0, 0)", "distance_to_the_next_conduction_band_eV": 0.0, "hole_mass_mₑ": 7.0, "hole_masses_by_direction_mₑ": {"at 4° from a": 2.9, "at 6° from b": 18, "at 4° from the normal to the ab plane": 46}, "hole_density_of_states_mass_mₑ": 5.9, "effective_density_of_valence_states_at_300_K_per_cm3": 3.6e+20, "valence_top_at": "zone-boundary point k = (0.5, 0, −0.5)", "distance_to_the_next_valence_band_eV": 0.06}, "ground_state": {"method": "r²SCAN+rVV10", "program": "dft", "energy_above_hull_meV_per_atom": 334, "magnetic_order": "none"}, "notes_on_the_results": {"notes": ["The conduction band comes within 0.02 eV of its bottom at the zone-boundary point k = (0.5, 0, −0.5) too.", "HSE06 puts the conduction bottom at zone-boundary point k = (0, 0.5, −0.5), so the electrons' masses may differ from these.", "The remaining notes are on the crystal's structure and ground state.", "The crystal's relaxation moved far from the starting structure.", "Its cell's b ends 10% shorter than in the measured structure from which it began. The calculation leaves out thermal and zero-point expansion."], "on_the_method": {"known_error": "We have no test on crystals of molecules or on bands as narrow as its electrons' and holes', whose masses depend strongly on the functional, and whose real carriers often hop as small polarons."}}, "run_times": {"this_property": ["r²SCAN+rVV10 single point with band energies, 5 runs (46 atoms, 24 k-points): from 12 s (bands at 71 k-points) to 42 s (bands at 320 k-points) on 16 vCPUs, summing to 1.9 min.", "BoltzTraP2, band interpolation and Boltzmann transport (46 atoms, 8 bands, 477 irreducible k-points): 7 s on 4 vCPUs (AMD EPYC).", "Together these used 32 vCPU-minutes."]}}